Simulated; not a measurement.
{"formula": "Ta2Nb6Mo", "space_group": "P-1", "property": "Bader charges", "method": {"name": "r²SCAN, with Bader's analysis of the density", "program": "our DFT code", "known_error": "In our tests on over 100 crystals, our DFT code's and VASP's mean charges of an element differed by 0.01 e in the median, and by about 0.3 e at most, in perchlorates, where our DFT code's match a calculation with all the electrons."}, "notes": ["A Bader charge is not an oxidation state: in a salt it's usually smaller, and in an alloy it also counts how the atoms share the space.", "Our own script averages the atoms' charges, and gives any maximum of the density on a bond between two like atoms of a non-metal or metalloid to those atoms.", "Electrons between the atoms, as in an electride, count as an atom's unless the density has a maximum there.", "The values leave out spin–orbit coupling."], "values": {"mean_charges_e": {"Ta": -0.13, "Nb": 0.14, "Mo": -0.6}, "mean_basin_volumes_Å3": {"Ta": 18.8, "Nb": 17.1, "Mo": 19.1}}, "structure": {"cell": {"a": 2.877, "b": 7.122, "c": 8.015, "alpha": 78.8, "beta": 90.08, "gamma": 81.95}, "sites": [["Ta", "2i", 0.1201, 0.6664, 0.5547], ["Nb", "2i", 0.2202, 0.3309, 0.1101], ["Nb", "2i", 0.341, 0.9979, 0.6707], ["Nb", "2i", 0.432, 0.6739, 0.2189], ["Mo", "1a", 0, 0, 0]], "relaxed_in": "r²SCAN", "starting_structure": "a calculated one from the Alexandria database"}, "ground_state": {"method": "r²SCAN", "program": "our DFT code", "energy_above_hull_meV_per_atom": 33, "magnetic_order": "none"}, "run_times": {"this_property": ["Our DFT code, r²SCAN single point with Bader charges (9 atoms, 612 k-points): 27 s on 16 vCPUs (AMD EPYC)."]}}